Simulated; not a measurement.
{"formula": "C16H16NO2Ru", "space_group": "P-1", "property": "Mössbauer parameters", "of": {"nucleus": "99Ru"}, "method": {"name": "r²SCAN+rVV10", "program": "dft", "known_error": "In our tests its isomer shifts missed 11 measured ones by 0.06 mm/s on average, of a range of 1.9."}, "notes": ["The parameters are for atoms at rest. Velocities are for the γ ray of 89.4 keV. The coupling is eQVzz, for the excited level's tabulated quadrupole moment Q of +231 mb (Stone, IAEA, INDC(NDS)-0833, 2021).", "The isomer shift is against Ru metal, from the density at the nucleus by a straight line that is fitted to the measured shifts of 11 sites. Four of those are complex ions, which we calculated in salts of our own choice. We haven't compared this nucleus's calculated couplings with measured ones.", "The remaining notes are on the crystal's structure and ground state.", "In a crystal of molecules, the gap in r²SCAN+rVV10 was typically 35 to 45% narrower than by G₀W₀ in our tests."], "values": {"sites": {"Ru": {"isomer_shift_mm_per_s": -0.29, "quadrupole_coupling_mm_per_s": 0.84, "Vzz_1e21_V_per_m2": 10.9, "asymmetry": 0.76, "Vzz_axis": "at 65° to its shortest bond (to C)"}}}, "structure": {"cell": {"a": 7.604, "b": 8.421, "c": 11.966, "alpha": 104.91, "beta": 101.6, "gamma": 108.55}, "sites": [["N", "2i", 0.2121, 0.2925, 0.3702], ["H", "2i", 0.0032, 0.6166, 0.7259], ["H", "2i", 0.0529, 0.5842, 0.4464], ["H", "2i", 0.0621, 0.7978, 0.5199], ["H", "2i", 0.1421, 0.7579, 0.3896], ["H", "2i", 0.0699, 0.1223, 0.7114], ["H", "2i", 0.1251, 0.1904, 0.183], ["H", "2i", 0.1641, 0.0799, 0.5886], ["H", "2i", 0.2083, 0.8709, 0.9447], ["H", "2i", 0.3124, 0.539, 0.5742], ["H", "2i", 0.3273, 0.0108, 0.1706], ["H", "2i", 0.3261, 0.2092, 0.7364], ["H", "2i", 0.4713, 0.4666, 0.6571], ["H", "2i", 0.4934, 0.497, 0.8836], ["H", "2i", 0.4639, 0.9811, 0.6353], ["H", "2i", 0.4677, 0.7891, 0.4385], ["H", "2i", 0.513, 0.7979, 0.0423], ["Ru", "2i", 0.1268, 0.4892, 0.935], ["C", "2i", 0.0339, 0.7009, 0.4313], ["C", "2i", 0.1171, 0.2733, 0.9479], ["C", "2i", 0.1328, 0.6231, 0.7878], ["C", "2i", 0.1669, 0.5914, 0.1161], ["C", "2i", 0.171, 0.3464, 0.6502], ["C", "2i", 0.1843, 0.18, 0.674], ["C", "2i", 0.2159, 0.1905, 0.2656], ["C", "2i", 0.2216, 0.4979, 0.767], ["C", "2i", 0.2413, 0.7579, 0.904], ["C", "2i", 0.3282, 0.422, 0.5908], ["C", "2i", 0.3236, 0.2977, 0.4744], ["C", "2i", 0.3288, 0.0894, 0.2583], ["C", "2i", 0.3903, 0.5597, 0.8723], ["C", "2i", 0.4034, 0.7207, 0.9549], ["C", "2i", 0.4404, 0.1988, 0.4753], ["C", "2i", 0.4436, 0.0938, 0.366], ["O", "2i", 0.1198, 0.141, 0.9584], ["O", "2i", 0.3, 0.6625, 0.2068]], "relaxed_in": "r²SCAN+rVV10", "starting_structure": "a measured one from the Crystallography Open Database"}, "ground_state": {"method": "r²SCAN+rVV10", "program": "dft", "energy_above_hull_meV_per_atom": 169, "magnetic_order": "none"}, "notes_on_the_results": {"notes": ["By Löwdin's projections, Ru's d orbitals hold 7.05 electrons, and dxy + dx²−y² − (dxz + dyz)/2 − dz² is +0.29, with z along the axis of Vzz. These counts move charge from anions to cations, so they compare only between sites with like neighbours, and to about 0.03 electron. A positive imbalance makes Vzz more positive, but uneven p orbitals, which aren't counted, often outweigh it.", "The remaining notes are on the crystal's structure and ground state.", "Its volume ends 7% smaller than in the measured structure from which it began. The calculation leaves out thermal and zero-point expansion."]}, "run_times": {"this_property": ["r²SCAN+rVV10 single point with electric field gradients (72 atoms, 60 k-points): 32 s on 16 vCPUs (Intel Xeon).", "r²SCAN+rVV10 single point (72 atoms, 60 k-points): 59 s on 16 vCPUs (Intel Xeon).", "Together these used 24 vCPU-minutes."]}}